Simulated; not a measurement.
{"formula": "BaPbI4", "space_group": "C2/m", "property": "spin–orbit splittings at the band edges", "method": {"name": "r²SCAN with spin–orbit coupling", "program": "dft", "known_error": "In our tests on 11 semiconductors with no atom heavier than tellurium, r²SCAN's split-off energies were typically 5% under the measured ones (in Carrier and Wei, arXiv:cond-mat/0403409), while its gaps are usually too narrow, and its spin splittings have had only one test against measurement (Sakano et al., arXiv:1205.3005)."}, "notes": ["The bands, and so the gap, were made self-consistent with spin–orbit coupling, with no atom moved.", "The crystal has an inversion, which with time reversal keeps every level twofold, so no band's spins are split.", "The ground state's gap with the coupling is from another run, whose band edges were sought in another way.", "Coordinates of k are in the reciprocal axes of the conventional cell.", "The remaining notes are on the crystal's structure and ground state.", "Without spin–orbit coupling, the gap in r²SCAN+rVV10 of a halide of Tl or Pb is typically about 10% too narrow.", "With spin–orbit coupling a gap in r²SCAN+rVV10 is usually too narrow, so it needn't be nearer the real one than the gap without."], "structure": {"cell": {"a": 16.173, "b": 4.813, "c": 8.417, "beta": 121}, "sites": [["Ba", "2a", 0, 0, 0], ["Pb", "2d", 0, 0.5, 0.5], ["I", "4i", 0.1312, 0, 0.781], ["I", "4i", 0.367, 0, 0.6825]], "relaxed_in": "r²SCAN+rVV10", "starting_structure": "a calculated one, made by putting other elements into a structure from the Materials Project or the Crystallography Open Database and relaxing it with the learned potential PET-OMat"}, "values": {"r²SCAN_gap_without_the_coupling_eV": 3.01, "r²SCAN_gap_with_the_coupling_eV": 2.41, "valence_top_at": "near k = (0.1, 0.31, −0.04)", "conduction_bottom_at": "zone-boundary point k = (1, 0, 0)", "valence_spin_splitting_meV": 0, "valence_spin_splitting_coefficient_α_eV_Å": 0, "conduction_spin_splitting_meV": 0, "conduction_spin_splitting_coefficient_α_eV_Å": 0}, "ground_state": {"method": "r²SCAN+rVV10", "program": "dft", "energy_above_hull_meV_per_atom": 61, "magnetic_order": "none"}, "notes_on_the_results": {"notes": ["Without the coupling, neither edge is a threefold level that lies clear of the other bands, so no split-off energy is given."]}, "run_times": {"this_property": ["r²SCAN single point, 2 runs (6 atoms): 7 s (45 k-points) and 11 s (135 k-points) on 4 vCPUs (AMD EPYC).", "r²SCAN single point with band energies, 3 runs (6 atoms, 45 k-points): from 8 s (bands at 15 k-points) to 18 s (bands at 87 k-points) on 4 vCPUs (AMD EPYC), summing to 35 s.", "r²SCAN+SOC single point with band energies (6 atoms, 45 k-points, with a search for the band edges over many further k-points): 12 s on 16 vCPUs (AMD EPYC).", "Together these used 6.7 vCPU-minutes."]}}